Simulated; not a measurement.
{"formula": "Fr2TlF3", "space_group": "Cmcm", "property": "effective masses", "method": {"name": "r²SCAN without spin–orbit coupling or phonons, as the bare bands' conductivity masses, averaged over each edge's carriers at 300 K", "program": "The DFT code and BoltzTraP2 26.3.1", "known_error": "Without spin–orbit coupling, masses in compounds of Tl, Pb, Bi, Po or At can be far off, and in our tests on two lead chalcogenides were about four times the measured ones or more."}, "notes": ["A carrier's mass is the harmonic mean over directions.", "The distance to the next band is the least at one k-point, among the states within 0.1 eV of the edge.", "Spin–orbit coupling on its heavy atoms can change the masses markedly.", "Coordinates of k are in the reciprocal axes of the conventional cell.", "The remaining notes are on the crystal's structure and ground state.", "Nearly all the compounds of Fr from which the hull is built are copies of like elements' compounds, so a missing competing phase is likelier than usual.", "Without spin–orbit coupling, the gap in r²SCAN of a halide of Tl or Pb is typically about 10% too narrow.", "With spin–orbit coupling a gap in r²SCAN is usually too narrow, so it needn't be nearer the real one than the gap without."], "values": {"electron_mass_mₑ": 0.53, "electron_masses_by_direction_mₑ": {"along c": 0.28, "along b": 0.68, "along a": 1.7}, "electron_density_of_states_mass_mₑ": 0.64, "effective_density_of_conduction_states_at_300_K_per_cm3": 1.3e+19, "conduction_bottom_at": "Γ", "distance_to_the_next_conduction_band_eV": 1.05, "hole_mass_mₑ": 0.85, "hole_masses_by_direction_mₑ": {"along c": 0.56, "along b": 0.66, "along a": 4.4}, "hole_density_of_states_mass_mₑ": 1.0, "effective_density_of_valence_states_at_300_K_per_cm3": 2.7e+19, "valence_top_at": "zone-boundary point k = (1, 0, 0)", "distance_to_the_next_valence_band_eV": 1.08}, "structure": {"cell": {"a": 16.421, "b": 6.239, "c": 6.284}, "sites": [["Fr", "8g", 0.155, 0.2274, 0.25], ["Tl", "4c", 0, 0.7106, 0.25], ["F", "4a", 0, 0, 0], ["F", "8g", 0.1613, 0.7377, 0.25]], "relaxed_in": "r²SCAN", "starting_structure": "a guess, made by putting other elements into another crystal's structure, with its cell estimated from like compounds, by learned potentials and a fit to DFT's volumes"}, "ground_state": {"method": "r²SCAN", "program": "dft", "energy_above_hull_meV_per_atom": 0, "magnetic_order": "none"}, "notes_on_the_results": {"notes": ["The remaining notes are on the crystal's structure and ground state.", "The crystal's relaxation began in space group Cmc2_1 with 12 atoms in the primitive cell, and ended within 0.03 Å of the higher symmetry of space group Cmcm."]}, "run_times": {"this_property": ["r²SCAN single point with band energies (12 atoms, 36 k-points, bands at 37 k-points): 62 s on 4 vCPUs (Intel Xeon).", "r²SCAN single point with band energies, 5 runs (12 atoms, 36 k-points): from 17 s (bands at 143 k-points) to 63 s (bands at 202 k-points) on 16 vCPUs, summing to 3.0 min.", "BoltzTraP2, band interpolation and Boltzmann transport (12 atoms, 2 bands, 535 irreducible k-points): 10 s on 4 vCPUs (AMD EPYC).", "Together these used 53 vCPU-minutes."]}}